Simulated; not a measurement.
{"formula": "SrSiO3", "space_group": "C2/c", "property": "point defect", "of": {"defect": "P on Si's site", "site": ["Si", "4e", 0, 0.8316, 0.25]}, "method": {"name": "HSE06 supercell at one k-point, with the atoms held where r²SCAN left them after a search in PBEsol, and corrected for its size", "program": "VASP 6.6.1, with our DFT code for the band gap and the permittivities, and pydefect 0.10.1 for the correction", "known_error": "Twenty donors' levels were 0.13 eV from measured ones on average, but the eight deeper than 0.1 eV were 0.3 off and the worst 1.2."}, "notes": ["Charges from +1 to −1 were calculated, in a supercell of 90 atoms whose images lie 10.9 Å apart. There, at one mean-value k-point, away from Γ, VASP relaxed eleven defect structures with PBEsol, and then, with r²SCAN, the best at each charge that the defect held. A relaxation stops, often at its first step in the second functional, once it is predicted to gain under 4 meV more in the first or 8 meV in the second, and that gain is counted. One that runs out of steps may have up to 50 meV left. The size correction (after Kumagai and Oba) uses a static permittivity of 6.4 to 7.6 by axis. Of two sites it is on the one that is lowest at a charge of +1, by 0.02 eV in PBEsol. Its other charges were started only there, and on another site its levels may differ.", "Only the nearest neighbours are listed, so longer bonds may be left out.", "The remaining notes are on the crystal's structure and ground state.", "The gap in r²SCAN is typically 20 to 30% too narrow, by our tests."], "caution": "Some of these results are doubtful; see the notes after them.", "values": {"host_band_gap_eV": 6.42, "stable_charges": [1, -1], "transition_levels": [{"charges": "+1/-1", "above_valence_band_eV": 4.94, "below_conduction_band_eV": 1.48}]}, "structure": {"cell": {"a": 12.346, "b": 7.152, "c": 10.892, "beta": 111.61}, "sites": [["Sr", "4c", 0.25, 0.25, 0], ["Sr", "8f", 0.0869, 0.2404, 0.4991], ["Si", "4e", 0, 0.8316, 0.25], ["Si", "8f", 0.1239, 0.4579, 0.2463], ["O", "4e", 0, 0.3686, 0.25], ["O", "8f", 0.0472, 0.0654, 0.8892], ["O", "8f", 0.1067, 0.3105, 0.7482], ["O", "8f", 0.127, 0.4079, 0.105], ["O", "8f", 0.2224, 0.4059, 0.3846]], "relaxed_in": "r²SCAN", "starting_structure": "a measured one from the Crystallography Open Database"}, "ground_state": {"method": "r²SCAN", "program": "our DFT code", "energy_above_hull_meV_per_atom": 0, "magnetic_order": "none"}, "notes_on_the_results": {"notes": ["VASP then ran HSE06 on four of the defect's structures and on the perfect cell, with the atoms held. Those are the states that were stable in r²SCAN or might become so, and the hybrid hasn't tested any other charge. The valence-band top is the perfect cell's highest level, moved by r²SCAN's step from its k-point to the true top, and the gap of 6.4 eV is HSE06's by our DFT code.", "As the Fermi level rises through the gap, the defect's charge goes from +1 to −1. (+1/−1) lies 4.94 eV above the valence-band top and 1.48 eV below the conduction-band bottom. It takes more than one electron at once (negative U), and there the charge 0 lies 1.00 eV higher.", "Counting from the valence-band top, the study from r²SCAN's energies, in the same gap, has (+1/−1) at 4.85 eV.", "At a charge of +1, it has 4 O at 1.50 to 1.58 Å, where Si had 4 O at 1.59 to 1.67 Å. At a charge of −1, it has 3 O at 1.57 to 1.72 Å, where Si had 4 O at 1.59 to 1.67 Å (of which 1 O is now 3.27 Å away), and lies 1.1 Å off the site.", "HSE06 often makes so wide a gap too narrow, by a few tenths of an eV or, in the widest, by over 2 eV, so levels may lie further from one edge or both than is given, and one just inside the true gap may be missed."]}, "run_times": {"this_property": ["Our DFT code, r²SCAN single point (30 atoms, 24 k-points): 13 s on 4 vCPUs (AMD EPYC).", "Our DFT code, HSE06 single point with band energies (30 atoms, 15 k-points, bands at 1 k-point): 87 s on 16 vCPUs (AMD EPYC).", "Our DFT code, r²SCAN single point with band energies (30 atoms, 48 k-points, bands at 4 k-points): 8 s on 16 vCPUs (AMD EPYC).", "Our DFT code, r²SCAN DFPT Γ-point phonons, permittivity and Born charges with their ground state (30 atoms, 24 k-points, further k-points of its own for the field's response): 66 s on 16 vCPUs (AMD EPYC).", "pydefect, finite-size charge corrections, 18 runs: 2 to 3 s each on 4 vCPUs, summing to 41 s.", "Its runs, timed or not, include those on the perfect crystal, and the semilocal search for the defect's structures."]}}